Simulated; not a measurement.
{"formula": "Mn3I7Br", "space_group": "P3m1", "property": "magnetic ground state among collinear orders", "method": {"name": "r²SCAN+U+rVV10 (U = 1.7 eV on Mn)", "program": "dft", "known_error": "On oxides and halides with a U in our tests, it told rightly whether a magnet has a net moment or is an antiferromagnet in 158 of 184, missed measured ordered moments by 0.3 μB on average, and gave an order to 10 of 11 that really have none. Its competing phases and elements may have used any of our builds. Put on one zero, their energies agreed within 0.13 meV per atom in nine of ten, but about one magnetic run in fifty ended in another state."}, "notes": ["The moments are spins alone, and a site's is that within a sphere whose radius is about 0.4 of its atom's shortest bond.", "A label such as I2 counts that element's sites, in the structure's order.", "The values with spin–orbit coupling rest on a further run, with no atom moved and the spins started along c. All the others leave it out.", "The polarisation is averaged over about 0.1 eV."], "caution": "Some of these results are doubtful; see the notes after them.", "values": {"magnetic_order": "ferromagnetic", "kind_of_order_is_decided_in_this_method": true, "net_moment_μB_per_formula_unit": 13.0, "magnetisation_T": 0.41, "site_moments_μB": {"Mn": 4.43, "I2": -0.14, "I3": -0.12, "Br": 0.06}, "spin_polarisation_at_fermi_level_percent": 100, "whole_band_gap_of_the_insulating_spin_eV": 2.89, "with_spin_orbit": {"sizes_of_spin_moments_μB": {"Mn": 4.44}, "net_spin_moment_μB_per_formula_unit": 13.4}, "without_it_on_the_same_k_points": {"sizes_of_spin_moments_μB": {"Mn": 4.43}, "net_spin_moment_μB_per_formula_unit": 13.0}, "list_of_orders": [{"order": "parallel spins", "energy_meV_per_magnetic_atom": 0}, {"order": "spins opposed in none of the Mn–Mn pairs at 3.93 Å, none at 4.06 Å and half at 6.61 Å", "energy_meV_per_magnetic_atom": 13.5}, {"order": "spins opposed in none of the Mn–Mn pairs at 3.93 Å, none at 4.06 Å and all at 6.61 Å", "energy_meV_per_magnetic_atom": 19.0}, {"order": "spins opposed in 2/3 of the Mn–Mn pairs at 3.93 Å, none at 4.06 Å and all at 6.61 Å", "energy_meV_per_magnetic_atom": 35}]}, "structure": {"cell": {"a": 7.985, "c": 6.646}, "sites": [["Mn", "3d", 0.1693, 0.8307, 0], ["I", "1a", 0, 0, 0.2587], ["I", "3d", 0.4985, 0.5015, 0.2525], ["I", "3d", 0.8328, 0.1672, 0.7583], ["Br", "1b", "1/3", "2/3", 0.7755]], "relaxed_in": "r²SCAN+U+rVV10 (U = 1.7 eV on Mn)", "starting_structure": "a calculated one from the Alexandria database"}, "ground_state": {"method": "r²SCAN+U+rVV10", "program": "dft", "energy_above_hull_meV_per_atom": 96}, "notes_on_the_results": {"notes": ["By their coarse meshes of k-points, the list's energies can be several meV off.", "This is the lowest state found from 14 collinear starts. The list's distances and energies, per Mn, are from rougher runs with fewer k-points, on the structure relaxed from parallel spins. With the two compared states relaxed and with the full k-points, the best other state of short period (spins opposed in none of the pairs at 3.93 Å, none at 4.06 Å and all at 6.61 Å) lies 9.9 meV per Mn higher. An order that turns over less often, as with two layers up and two down, or unevenly, as with one spin in four, lies closer to parallel spins, at +6.4 meV per Mn with the full k-points, but isn't counted as the best other state. The list leaves out further states, from +37 up.", "The best other state, which lay at +19.0 meV per Mn in the rougher runs, has relaxed into a structure that differs from the ground state's by a strain of up to 3.0% and shifts of up to 0.03 Å. A start with parallel spins that is relaxed from there reaches no clearly lower form.", "The electrons with a U may settle in several states, and this is the lowest that a search found in this cell.", "It is a half-metal, with its gap in the minority spin.", "The crystal comes out as a metal with its U, which suits insulators: a U favours moments, and an order of charges or orbitals that would open a gap can be missed."]}}